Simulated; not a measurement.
{"formula": "Ca2Zn4GaSi3", "space_group": "P-4m2", "property": "Bader charges", "method": {"name": "r²SCAN, with Bader's analysis of the density", "program": "our DFT code", "known_error": "In our tests on over 100 crystals, our DFT code's and VASP's mean charges of an element differed by 0.01 e in the median, and by about 0.3 e at most, in perchlorates, where our DFT code's match a calculation with all the electrons."}, "notes": ["Sites are numbered by element in the order of the structure's list, and are given only where an element's atoms differ by 0.05 e or more.", "A Bader charge is not an oxidation state: in a salt it's usually smaller, and in an alloy it also counts how the atoms share the space.", "Our own script averages the atoms' charges, and gives any maximum of the density on a bond between two like atoms of a non-metal or metalloid to those atoms.", "Electrons between the atoms, as in an electride, count as an atom's unless the density has a maximum there."], "values": {"mean_charges_e": {"Ca": 1.4, "Zn": -0.07, "Ga": -0.18, "Si": -0.77}, "charges_of_unlike_sites_e": {"Zn1": 0.1, "Zn2": 0.09, "Zn3": -0.24, "Si1": -0.53, "Si2": -0.89}, "mean_basin_volumes_Å3": {"Ca": 13.9, "Zn": 16.3, "Ga": 19.1, "Si": 22.6}}, "structure": {"cell": {"a": 4.121, "c": 10.601}, "sites": [["Ca", "2g", 0, 0.5, 0.2463], ["Zn", "1a", 0, 0, 0], ["Zn", "1b", 0.5, 0.5, 0], ["Zn", "2g", 0, 0.5, 0.6393], ["Ga", "1c", 0.5, 0.5, 0.5], ["Si", "1d", 0, 0, 0.5], ["Si", "2g", 0, 0.5, 0.8642]], "relaxed_in": "r²SCAN", "starting_structure": "a calculated one from the Alexandria database"}, "ground_state": {"method": "r²SCAN", "program": "our DFT code", "energy_above_hull_meV_per_atom": 17, "magnetic_order": "none"}, "run_times": {"this_property": ["Our DFT code, r²SCAN single point with Bader charges (10 atoms, 486 k-points): 30 s on 4 vCPUs (AMD EPYC)."]}}